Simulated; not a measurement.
{"formula": "C12H18N2Zn", "space_group": "P-1", "property": "relaxed structure and formation energy", "method": {"name": "r²SCAN+rVV10", "program": "dft", "known_error": "On molecular and organic crystals with hydrogen in our tests, none with a Hubbard U, it put 14 formation energies 0.1 eV per atom below their measured enthalpies, and made volumes 5% too small, on average. Its competing phases and elements may have used any of our builds. Put on one zero, their energies agreed within 0.13 meV per atom in nine of ten, but about one magnetic run in fifty ended in another state."}, "notes": ["The hull is built from a list of measured and predicted phases of these elements, in the same method. Most of those were relaxed by a learned potential and then loosely by DFT, which in a few left the potential's cell as it was.", "The formation energy leaves out zero-point energy, which matters with so much hydrogen.", "The cohesive energy is relative to free atoms, and not to free molecules.", "An organic compound can lie far above the hull and still keep, since its bonds change only over high barriers.", "The groups are judged by their atoms' distances, and leave out bonds to metals.", "A label such as N1 counts that element's sites, in the structure's order.", "Our list of phases has no other structure of this formula, so none was compared.", "In a crystal of molecules, the gap in r²SCAN+rVV10 was typically 35 to 45% narrower than by G₀W₀ in our tests."], "values": {"formation_energy_eV_per_atom": -0.083, "energy_above_hull_meV_per_atom": 135, "cohesive_energy_eV_per_atom": 4.5, "band_gap_eV": 2.59, "gap_is_direct": false, "least_direct_gap_eV": 2.61, "density_g_per_cm3": 1.48, "volume_Å3_per_atom": 8.67, "magnetic_order": "none", "covalent_groups_of_non_metals_per_formula_unit": {"C8H9N2": 1, "C4H9": 1}, "dimensions_of_bonding": 0, "is_polar": false, "nearest_neighbours_Å": {"H–C": 1.08, "N–C": 1.3, "C–C": 1.39, "Zn–C": 1.98}, "neighbours": {"N1": "2 C at 1.30 and 1.47 Å (110° apart) and 1 Zn at 2.02 Å", "N2": "2 C at 1.37 and 1.39 Å (106° apart) and 2 Zn at 2.14 and 2.24 Å", "H1, H2, H3, H4, H5, H6, H7, H8, H9, H10, H11, H12, H13, H14, H15, H16, H17 and H18": "1 C at 1.08 to 1.11 Å", "Zn": "1 C at 1.98 Å and 3 N (1 at 2.02, 1 at 2.14 and 1 at 2.24 Å) [ZnCN₃, with angles of 82 to 134°]", "C1, C3 and C5": "3 H at 1.09 to 1.11 Å and 1 C at 1.53 Å", "C2": "3 C at 1.53 Å and 1 Zn at 1.98 Å", "C4": "2 H at 1.09 and 1.10 Å (107° apart), 1 N at 1.47 Å and 1 C at 1.54 Å (N–C–C 105°)", "C6": "1 H at 1.08 Å, 1 N at 1.37 Å and 1 C at 1.39 Å (N–C–C 111°)", "C7 and C8": "1 N at 1.30 to 1.39 Å and 2 C at 1.39 to 1.49 Å", "C9 and C11": "2 H at 1.09 to 1.10 Å (107 to 108° apart) and 2 C at 1.49 to 1.54 Å (C–C–C 102 to 103°)", "C10 and C12": "1 H at 1.08 Å and 2 C at 1.39 to 1.40 Å (C–C–C 106 to 107°)"}, "shortest_distances_of_other_pairs_Å": {"Zn–Zn": 2.95}, "lowest_mixture_of_other_formulas": [{"formula": "CH4", "space_group": "I-43m", "share_of_atoms": 0.53, "formation_energy_eV_per_atom": -0.258, "structure_is_from": "the Materials Project"}, {"formula": "C", "share_of_atoms": 0.258}, {"formula": "Zn(NH2)2", "space_group": "I4_1/acd", "share_of_atoms": 0.212, "formation_energy_eV_per_atom": -0.384, "structure_is_from": "the Materials Project"}], "energy_above_that_mixture_meV_per_atom": 135}, "structure": {"cell": {"a": 8.236, "b": 8.63, "c": 9.144, "alpha": 105.19, "beta": 103.45, "gamma": 105.27}, "sites": [["N", "2i", 0.1829, 0.0558, 0.3198], ["N", "2i", 0.1886, 0.9971, 0.5996], ["H", "2i", 0.0067, 0.5915, 0.8162], ["H", "2i", 0.0861, 0.1232, 0.1187], ["H", "2i", 0.1007, 0.5928, 0.1462], ["H", "2i", 0.0796, 0.4059, 0.503], ["H", "2i", 0.1572, 0.5867, 0.3436], ["H", "2i", 0.1468, 0.8986, 0.7834], ["H", "2i", 0.2, 0.389, 0.9849], ["H", "2i", 0.2232, -0.0018, 0.0968], ["H", "2i", 0.2156, 0.5935, 0.6676], ["H", "2i", 0.3002, 0.578, 0.9504], ["H", "2i", 0.2937, 0.4215, 0.6145], ["H", "2i", 0.3299, 0.3789, 0.2723], ["H", "2i", 0.358, 0.3948, 0.883], ["H", "2i", 0.3825, 0.7629, 0.2513], ["H", "2i", 0.449, 0.2748, 0.1697], ["H", "2i", 0.4253, 0.8002, 0.6026], ["H", "2i", 0.4955, 0.0865, 0.9452], ["H", "2i", 0.4639, 0.6206, 0.4934], ["Zn", "2i", 0.0073, 0.8723, 0.3605], ["C", "2i", 0.047, 0.5501, 0.2332], ["C", "2i", 0.099, 0.3795, 0.738], ["C", "2i", 0.1753, 0.4526, 0.6237], ["C", "2i", 0.2051, 0.1038, 0.1813], ["C", "2i", 0.2469, 0.437, 0.8972], ["C", "2i", 0.2412, 0.9782, 0.7452], ["C", "2i", 0.3281, 0.137, 0.4419], ["C", "2i", 0.3398, 0.1047, 0.5879], ["C", "2i", 0.3708, 0.2666, 0.2502], ["C", "2i", 0.4205, 0.0737, 0.8264], ["C", "2i", 0.4719, 0.2563, 0.4092], ["C", "2i", 0.4838, 0.1543, 0.7258]], "relaxed_in": "r²SCAN+rVV10", "before_relaxation": {"source": "a measured one from the Crystallography Open Database", "space_group": "P-1", "cell": {"a": 8.364, "b": 8.734, "c": 9.431, "alpha": 105.14, "beta": 104.47, "gamma": 104.83}, "sites": [["N", "2i", 0.1799, 0.0498, 0.3238], ["N", "2i", 0.1856, 0.9951, 0.5963], ["H", "2i", 0.002, 0.572, 0.809], ["H", "2i", 0.0943, 0.1187, 0.1345], ["H", "2i", 0.097, 0.587, 0.164], ["H", "2i", 0.106, 0.427, 0.532], ["H", "2i", 0.136, 0.575, 0.334], ["H", "2i", 0.1666, 0.9075, 0.7771], ["H", "2i", 0.19, 0.38, 0.968], ["H", "2i", 0.2167, 0.0054, 0.1118], ["H", "2i", 0.224, 0.587, 0.685], ["H", "2i", 0.288, 0.555, 0.951], ["H", "2i", 0.29, 0.43, 0.633], ["H", "2i", 0.3289, 0.3599, 0.2703], ["H", "2i", 0.338, 0.394, 0.893], ["H", "2i", 0.4061, 0.7766, 0.2552], ["H", "2i", 0.434, 0.257, 0.1857], ["H", "2i", 0.4397, 0.7935, 0.5956], ["H", "2i", 0.4827, 0.0783, 0.9208], ["H", "2i", 0.4859, 0.6355, 0.5048], ["Zn", "2i", 0.0049, 0.8683, 0.3655], ["C", "2i", 0.0443, 0.5483, 0.2362], ["C", "2i", 0.1008, 0.3809, 0.7411], ["C", "2i", 0.1856, 0.4615, 0.6399], ["C", "2i", 0.1996, 0.0967, 0.1877], ["C", "2i", 0.2403, 0.4309, 0.9001], ["C", "2i", 0.2402, 0.9761, 0.7389], ["C", "2i", 0.3232, 0.1329, 0.4437], ["C", "2i", 0.3357, 0.1024, 0.5876], ["C", "2i", 0.3628, 0.2577, 0.2552], ["C", "2i", 0.4162, 0.0699, 0.8196], ["C", "2i", 0.4644, 0.2515, 0.4126], ["C", "2i", 0.4779, 0.1505, 0.7223]]}}, "measured": ["Measured at 100 K: a = 8.364 Å, b = 8.734 Å, c = 9.431 Å, α = 105.14°, β = 104.47° and γ = 104.83° (Chemical communications (Cambridge, England), 2008; COD 7104115). The relaxed volume is 5.3% smaller. In the measured cell, the relaxed fractional coordinates put every atom but H within 0.15 Å of its measured place, and every H within 0.29 Å. A measured place of H is often rough, above all where it was found with X-rays, which hardly see H and put it too near the atom that it is bonded to."], "notes_on_the_results": {"notes": ["DFT reaches this structure both by itself and after a learned potential has taken the relaxation's first steps. No distortion of lower symmetry was looked for, except any that an order of spins or orbitals brings, so the crystal may be unstable against one.", "Its volume ends 5% smaller than in the measured structure from which it began. The calculation leaves out thermal and zero-point expansion.", "Through its 3 N, Zn shares an edge with 1 Zn. That count leaves out C.", "The strongest bonds, judged by their lengths, form separate Zn₂C₂₄N₄H₃₆ groups, and the shortest contact between those is H–H at 2.01 Å. Between atoms other than H it is C–C at 3.44 Å.", "The formation energy is relative to N₂ molecules, H₂ molecules, hcp Zn and graphite.", "No moments survive from a start with parallel spins.", "The band gap is indirect, from a point near k = (0.26, −0.62, 0.27) to a point near k = (0.43, 0.27, −0.56). At their nearest, the two edges' k-points lie 0.20 Å⁻¹ apart. The least direct gap lies at a point near k = (−0.6, 0.35, 0.25). Here k is in the reciprocal axes of the conventional cell."]}, "run_times": {"relaxation_and_ground_state": ["The learned potential PET-MAD, first guess at the structure, which DFT may not use (66 atoms): 42 s on 4 vCPUs (AMD EPYC).", "r²SCAN+rVV10 single point, 2 runs (66 atoms, 18 k-points, spin-polarised): 11 to 14 s each on 16 vCPUs.", "r²SCAN+rVV10 relaxation, 4 runs (66 atoms): from 16 s (80 k-points, 2 steps) to 36 s (18 k-points, 11 steps) on 16 vCPUs, summing to 99 s.", "r²SCAN+rVV10 single point with band energies, 3 runs (66 atoms, 3×3×3 k-mesh): from 15 s (bands at 15 k-points) to 39 s (bands at 82 k-points) on 16 vCPUs (Intel Xeon), summing to 89 s.", "Together these used 60 vCPU-minutes."]}}